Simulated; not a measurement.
{"formula": "Ca2TiO4", "space_group": "Pnma", "property": "point defect", "of": {"defect": "Sm on Ca's site", "site": ["Ca", "4c", 0.2223, 0.25, 0.4929]}, "method": {"name": "HSE06 supercell at one k-point, with the atoms held where r²SCAN left them after a search in PBEsol, and corrected for its size, with the 4f electrons of Sm held in the core, as many as Sm³⁺ has", "program": "VASP 6.6.1, with our DFT code for the band gap and the permittivities, and pydefect 0.10.1 for the correction", "known_error": "This sort of defect wasn't checked systematically, but donors' levels deeper than 0.1 eV were 0.3 eV from measured ones on average, and anion vacancies' 0.5 eV; any level at which the 4f shell of Sm gains or loses an electron is missing, and so is any charge that needs one."}, "notes": ["Charges from +1 to −1 were calculated, in a supercell of 112 atoms whose images lie 12.7 Å apart. There, at one mean-value k-point, away from Γ, VASP relaxed twelve defect structures with PBEsol, and then, with r²SCAN, the best at each charge that the defect held. A relaxation stops, often at its first step in the second functional, once it is predicted to gain under 4 meV more in the first or 8 meV in the second, and that gain is counted. One that runs out of steps may have up to 50 meV left. The size correction (after Kumagai and Oba) uses a static permittivity of 8.2 to 8.6 by axis. Of two sites it is on the one that is lowest at a charge of +1, by 0.35 eV in PBEsol. Its other charges were started only there, and on another site its levels may differ.", "Only the nearest neighbours are listed, so longer bonds may be left out.", "In such a compound of Ti, HSE06's gap may be too wide as well as too narrow, and the levels' depths err with it.", "The remaining notes are on the crystal's structure and ground state.", "In a wide-gap oxide of Ti, V, Nb, Ta, Mo or W, the gap in r²SCAN is typically 0 to 15% below the measured edge of absorption, by our tests."], "caution": "Some of these results are doubtful; see the notes after them.", "values": {"host_band_gap_eV": 5.83, "stable_charges": [1, 0], "further_charges_may_be_stable": true, "transition_levels": [{"charges": "+1/0", "above_valence_band_eV": 5.09, "below_conduction_band_eV": 0.74}]}, "structure": {"cell": {"a": 11.356, "b": 6.754, "c": 5.39}, "sites": [["Ca", "4a", 0, 0, 0], ["Ca", "4c", 0.2223, 0.25, 0.4929], ["Ti", "4c", 0.4038, 0.25, 0.9351], ["O", "4c", 0.0479, 0.25, 0.7152], ["O", "4c", 0.4071, 0.25, 0.2755], ["O", "8d", 0.1633, 0.5397, 0.2802]], "relaxed_in": "r²SCAN", "starting_structure": "a guess, made by putting other elements into another crystal's structure, and relaxing or resizing it with learned potentials"}, "ground_state": {"method": "r²SCAN", "program": "our DFT code", "energy_above_hull_meV_per_atom": 0, "magnetic_order": "none"}, "notes_on_the_results": {"notes": ["VASP then ran HSE06 on two of the defect's structures and on the perfect cell, with the atoms held. Those are the states that were stable in r²SCAN or might become so, and the hybrid hasn't tested any other charge. The valence-band top is the perfect cell's highest level, moved by r²SCAN's step from its k-point to the true top, and the gap of 5.8 eV is HSE06's by our DFT code.", "As the Fermi level rises through the gap, the defect's charge goes from +1 to 0. (+1/0) lies 5.09 eV above the valence-band top and 0.74 eV below the conduction-band bottom. No negative state was found to be stable in the gap (but no starting structure put a second electron into the first one's distortion).", "Counting from the valence-band top, the study from r²SCAN's energies, in the same gap, has (+1/0) at 4.45 eV. That study's energy at a charge of 0 isn't plain r²SCAN's, whose self-interaction tends to spread a carrier. The trapped electron's energy is taken from its orbital, as calculated in the same structure without that carrier.", "At a charge of +1, it has 6 O at 2.30 to 2.42 Å, where Ca had 6 O at 2.31 to 2.47 Å. At a charge of 0, with one unpaired electron and 90% of the atoms' spin on one Ti, it has 6 O at 2.31 to 2.41 Å, where Ca had 6 O at 2.31 to 2.47 Å.", "With self-interaction taken out, the study in r²SCAN traps an electron 1.38 eV from the conduction-band bottom, at a charge of 0. Methods can differ by half an eV or more on such a carrier, even on one structure.", "The 4f electrons of Sm are held in the core, so any band edge, level or trapping that they would bring is left out. At a charge of −1 the extra electrons spread widely from each of the search's usual starting structures that settled in PBEsol, whose conduction band lies too low. So four distorted starting structures were relaxed again at a k-point where that band lies 0.19 eV higher. None gave a settled structure with those electrons localised in the gap. A DX centre isn't ruled out."]}, "run_times": {"this_property": ["Our DFT code, r²SCAN single point (28 atoms, 24 k-points): 15 s on 4 vCPUs (AMD EPYC).", "Our DFT code, HSE06 single point (28 atoms, 18 k-points): 84 s on 16 vCPUs (AMD EPYC).", "Our DFT code, r²SCAN single point with band energies (28 atoms, 64 k-points, bands at 4 k-points): 12 s on 16 vCPUs (AMD EPYC).", "Our DFT code, r²SCAN DFPT Γ-point phonons, permittivity and Born charges with their ground state (28 atoms, 24 k-points, further k-points of its own for the field's response): 58 s on 16 vCPUs (AMD EPYC).", "pydefect, finite-size charge corrections, 22 runs: 2 to 3 s each on 4 vCPUs, summing to 61 s.", "Its runs, timed or not, include those on the perfect crystal, and the semilocal search for the defect's structures."]}}